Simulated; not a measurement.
{"formula": "C12H16AgBF4N4O2", "space_group": "P-4", "property": "Raman spectrum", "method": {"name": "harmonic modes at Γ, from force constants by displacements in r²SCAN+rVV10, and Born charges and Raman tensors by perturbation theory in r²SCAN, with Placzek's formula for a powder's areas at 532 nm and 300 K, off resonance", "program": "The DFT code, with our own scripts for the modes, their symmetries and their areas", "known_error": "In our tests on 40 insulators, half of 110 measured Raman lines were met within 1.4%, and nine in ten within 7%; the line of largest area was the one that is measured strongest in 8 of 10 crystals (whose spectra we took from memory), and no efficiency was set against a measured one."}, "notes": ["Strongest means of largest area. Widths aren't calculated, and a narrow line may stand taller.", "Only a few kinds of bond are examined in naming a mode's motion, so it may also stretch others.", "Polar modes are given at their transverse frequencies, with only the Raman area that is scattered within about 15 cm⁻¹ of those. Their longitudinal and oblique waves scatter at other frequencies, and are left out of the lines, the total and the shares.", "Stability away from Γ wasn't calculated.", "The remaining notes are on the crystal's structure and ground state.", "r²SCAN+rVV10 puts Cu's and Ag's filled d levels too high, so such a compound's gap is typically 0.6 to 1.1 eV too narrow, and can close."], "values": {"lines_allowed_by_symmetry": 87, "strongest_line_cm-1": 2330, "strongest_line_percent_of_area": 17, "strongest_line_efficiency_1e-9_per_cm_per_sr": 98, "total_efficiency_1e-9_per_cm_per_sr": 590, "lines": [{"frequency_cm-1": 40, "symmetry": "E", "area_percent_of_strongest": null, "kinetic_energy_and_motion": "Ag 39%, C 25%, F 20%"}, {"frequency_cm-1": 54, "symmetry": "E", "area_percent_of_strongest": 11, "kinetic_energy_and_motion": "F 61%, C 20%"}, {"frequency_cm-1": 62, "symmetry": "B", "area_percent_of_strongest": 21, "kinetic_energy_and_motion": "Ag 45%, C 29%"}, {"frequency_cm-1": 73, "symmetry": "E", "area_percent_of_strongest": 6, "kinetic_energy_and_motion": "F 28%, C 28%, N 19%"}, {"frequency_cm-1": 73, "symmetry": "A", "area_percent_of_strongest": 15, "kinetic_energy_and_motion": "F 48%, C 26%, N 17%"}, {"frequency_cm-1": 88, "symmetry": "A", "area_percent_of_strongest": 9, "kinetic_energy_and_motion": "F 50%, N 26%, C 19%"}, {"frequency_cm-1": 92, "symmetry": "B", "area_percent_of_strongest": 3, "kinetic_energy_and_motion": "N 41%, C 23%, F 20%"}, {"frequency_cm-1": 99, "symmetry": "E", "area_percent_of_strongest": "<1", "kinetic_energy_and_motion": "N 44%, C 26%, F 15%"}, {"frequency_cm-1": 102, "symmetry": "A", "area_percent_of_strongest": "<1", "kinetic_energy_and_motion": "C 45%, N 45%"}, {"frequency_cm-1": 107, "symmetry": "E", "area_percent_of_strongest": 4, "kinetic_energy_and_motion": "F 22%, C 22%, O 21%"}, {"frequency_cm-1": 114, "symmetry": "B", "area_percent_of_strongest": 3, "kinetic_energy_and_motion": "F 36%, C 34%"}, {"frequency_cm-1": 124, "symmetry": "E", "area_percent_of_strongest": 4, "kinetic_energy_and_motion": "C 42%, F 21%, N 18%; turns C₆H₈ON₂ groups"}, {"frequency_cm-1": 125, "symmetry": "B", "area_percent_of_strongest": 1, "kinetic_energy_and_motion": "N 57%, C 29%; bends C₆H₈ON₂ groups"}, {"frequency_cm-1": 142, "symmetry": "A", "area_percent_of_strongest": 12, "kinetic_energy_and_motion": "C 42%, N 38%, H 17%; bends C₆H₈ON₂ groups"}, {"frequency_cm-1": 146, "symmetry": "E", "area_percent_of_strongest": 4, "kinetic_energy_and_motion": "O 29%, N 29%, C 26%"}, {"frequency_cm-1": 172, "symmetry": "A", "area_percent_of_strongest": 1, "kinetic_energy_and_motion": "C 47%, N 30%"}, {"frequency_cm-1": 186, "symmetry": "B", "area_percent_of_strongest": "<1", "kinetic_energy_and_motion": "C 41%, N 19%, O 19%; bends C₆H₈ON₂ groups"}, {"frequency_cm-1": 194, "symmetry": "E", "area_percent_of_strongest": 11, "kinetic_energy_and_motion": "C 34%, N 22%, O 20%; bends C₆H₈ON₂ groups"}, {"frequency_cm-1": 226, "symmetry": "A", "area_percent_of_strongest": 10, "kinetic_energy_and_motion": "C 46%, H 37%, N 16%; bends C₆H₈ON₂ groups"}, {"frequency_cm-1": 227, "symmetry": "B", "area_percent_of_strongest": 12, "kinetic_energy_and_motion": "C 43%, H 33%, N 19%; bends C₆H₈ON₂ groups"}, {"frequency_cm-1": 234, "symmetry": "E", "area_percent_of_strongest": 5, "kinetic_energy_and_motion": "C 40%, N 30%, H 26%; bends C₆H₈ON₂ groups"}, {"frequency_cm-1": 259, "symmetry": "A", "area_percent_of_strongest": 8, "kinetic_energy_and_motion": "C 47%, N 27%; bends C₆H₈ON₂ groups"}, {"frequency_cm-1": 266, "symmetry": "B", "area_percent_of_strongest": 2, "kinetic_energy_and_motion": "C 42%, N 29%, H 17%; bends C₆H₈ON₂ groups"}, {"frequency_cm-1": 352, "symmetry": "A", "area_percent_of_strongest": "<1", "kinetic_energy_and_motion": "F 99%; bends BF₄ groups"}, {"frequency_cm-1": 353, "symmetry": "B", "area_percent_of_strongest": "<1", "kinetic_energy_and_motion": "F 99%; bends BF₄ groups"}, {"frequency_cm-1": 388, "symmetry": "A", "area_percent_of_strongest": 9, "kinetic_energy_and_motion": "C 65%; bends C₆H₈ON₂ groups"}, {"frequency_cm-1": 389, "symmetry": "E", "area_percent_of_strongest": 1, "kinetic_energy_and_motion": "C 60%, H 19%, N 19%; bends C₆H₈ON₂ groups"}, {"frequency_cm-1": 391, "symmetry": "B", "area_percent_of_strongest": 4, "kinetic_energy_and_motion": "C 57%, N 22%, H 19%; bends C₆H₈ON₂ groups"}, {"frequency_cm-1": 398, "symmetry": "E", "area_percent_of_strongest": 1, "kinetic_energy_and_motion": "C 53%, H 26%; bends C₆H₈ON₂ groups"}, {"frequency_cm-1": 399, "symmetry": "A", "area_percent_of_strongest": 5, "kinetic_energy_and_motion": "C 55%, H 26%; bends C₆H₈ON₂ groups"}, {"frequency_cm-1": 403, "symmetry": "B", "area_percent_of_strongest": 1, "kinetic_energy_and_motion": "C 60%, H 19%; bends C₆H₈ON₂ groups"}, {"frequency_cm-1": 518, "symmetry": "B", "area_percent_of_strongest": "<1", "kinetic_energy_and_motion": "F 92%; bends BF₄ groups"}, {"frequency_cm-1": 521, "symmetry": "E", "area_percent_of_strongest": "<1", "kinetic_energy_and_motion": "F 92%; bends BF₄ groups"}, {"frequency_cm-1": 605, "symmetry": "E", "area_percent_of_strongest": 3, "kinetic_energy_and_motion": "C 66%, H 24%; bends C₆H₈ON₂ groups"}, {"frequency_cm-1": 609, "symmetry": "A", "area_percent_of_strongest": "<1", "kinetic_energy_and_motion": "C 69%, H 25%; bends C₆H₈ON₂ groups"}, {"frequency_cm-1": 610, "symmetry": "B", "area_percent_of_strongest": 2, "kinetic_energy_and_motion": "C 69%, H 25%; bends C₆H₈ON₂ groups"}, {"frequency_cm-1": 771, "symmetry": "A", "area_percent_of_strongest": 3, "kinetic_energy_and_motion": "F 100%; stretches B–F symmetrically"}, {"frequency_cm-1": 800, "symmetry": "B", "area_percent_of_strongest": 1, "kinetic_energy_and_motion": "H 50%, C 38%; bends C₆H₈ON₂ groups"}, {"frequency_cm-1": 802, "symmetry": "A", "area_percent_of_strongest": 2, "kinetic_energy_and_motion": "H 51%, C 38%; bends C₆H₈ON₂ groups"}, {"frequency_cm-1": 856, "symmetry": "E", "area_percent_of_strongest": 2, "kinetic_energy_and_motion": "C 49%, H 33%, N 17%"}, {"frequency_cm-1": 878, "symmetry": "B", "area_percent_of_strongest": "<1", "kinetic_energy_and_motion": "C 53%, H 23%, N 21%; stretches C–C"}, {"frequency_cm-1": 881, "symmetry": "A", "area_percent_of_strongest": 15, "kinetic_energy_and_motion": "C 53%, H 24%, N 22%; stretches C–C"}, {"frequency_cm-1": 895, "symmetry": "E", "area_percent_of_strongest": 3, "kinetic_energy_and_motion": "C 50%, H 37%; bends C₆H₈ON₂ groups"}, {"frequency_cm-1": 1011, "symmetry": "E", "area_percent_of_strongest": 2, "kinetic_energy_and_motion": "C 52%, H 37%"}, {"frequency_cm-1": 1031, "symmetry": "B", "area_percent_of_strongest": "<1", "kinetic_energy_and_motion": "B 35%, H 31%, C 22%"}, {"frequency_cm-1": 1040, "symmetry": "A", "area_percent_of_strongest": "<1", "kinetic_energy_and_motion": "H 48%, C 43%; bends C₆H₈ON₂ groups"}, {"frequency_cm-1": 1054, "symmetry": "B", "area_percent_of_strongest": 2, "kinetic_energy_and_motion": "C 37%, H 32%, B 20%"}, {"frequency_cm-1": 1055, "symmetry": "E", "area_percent_of_strongest": 2, "kinetic_energy_and_motion": "B 65%, F 16%; stretches B–F antisymmetrically"}, {"frequency_cm-1": 1064, "symmetry": "A", "area_percent_of_strongest": "<1", "kinetic_energy_and_motion": "C 51%, H 31%, O 18%"}, {"frequency_cm-1": 1068, "symmetry": "B", "area_percent_of_strongest": "<1", "kinetic_energy_and_motion": "C 51%, O 21%; stretches C–O symmetrically"}, {"frequency_cm-1": 1075, "symmetry": "A", "area_percent_of_strongest": 2, "kinetic_energy_and_motion": "C 62%, H 33%"}, {"frequency_cm-1": 1077, "symmetry": "B", "area_percent_of_strongest": "<1", "kinetic_energy_and_motion": "C 46%, H 35%; bends C₆H₈ON₂ groups"}, {"frequency_cm-1": 1089, "symmetry": "E", "area_percent_of_strongest": "<1", "kinetic_energy_and_motion": "H 46%, C 41%; bends C₆H₈ON₂ groups"}, {"frequency_cm-1": 1117, "symmetry": "E", "area_percent_of_strongest": 4, "kinetic_energy_and_motion": "C 44%, O 36%; stretches C–O antisymmetrically"}, {"frequency_cm-1": 1228, "symmetry": "A", "area_percent_of_strongest": 2, "kinetic_energy_and_motion": "H 85%; bends C₆H₈ON₂ groups"}, {"frequency_cm-1": 1233, "symmetry": "E", "area_percent_of_strongest": "<1", "kinetic_energy_and_motion": "H 78%, C 17%; bends C₆H₈ON₂ groups"}, {"frequency_cm-1": 1236, "symmetry": "B", "area_percent_of_strongest": "<1", "kinetic_energy_and_motion": "H 86%; bends C₆H₈ON₂ groups"}, {"frequency_cm-1": 1268, "symmetry": "E", "area_percent_of_strongest": 3, "kinetic_energy_and_motion": "H 75%, C 20%; bends C₆H₈ON₂ groups"}, {"frequency_cm-1": 1271, "symmetry": "B", "area_percent_of_strongest": 3, "kinetic_energy_and_motion": "H 75%, C 22%; bends C₆H₈ON₂ groups"}, {"frequency_cm-1": 1275, "symmetry": "A", "area_percent_of_strongest": 6, "kinetic_energy_and_motion": "H 75%, C 22%; bends C₆H₈ON₂ groups"}, {"frequency_cm-1": 1335, "symmetry": "A", "area_percent_of_strongest": 4, "kinetic_energy_and_motion": "H 73%, C 26%; bends C₆H₈ON₂ groups"}, {"frequency_cm-1": 1339, "symmetry": "E", "area_percent_of_strongest": 3, "kinetic_energy_and_motion": "H 75%, C 24%; bends C₆H₈ON₂ groups"}, {"frequency_cm-1": 1341, "symmetry": "B", "area_percent_of_strongest": 7, "kinetic_energy_and_motion": "H 72%, C 27%; bends C₆H₈ON₂ groups"}, {"frequency_cm-1": 1383, "symmetry": "E", "area_percent_of_strongest": "<1", "kinetic_energy_and_motion": "H 83%, C 17%; bends C₆H₈ON₂ groups"}, {"frequency_cm-1": 1416, "symmetry": "A", "area_percent_of_strongest": 1, "kinetic_energy_and_motion": "H 90%; bends C₆H₈ON₂ groups"}, {"frequency_cm-1": 1424, "symmetry": "E", "area_percent_of_strongest": 5, "kinetic_energy_and_motion": "H 92%; bends C₆H₈ON₂ groups"}, {"frequency_cm-1": 1430, "symmetry": "B", "area_percent_of_strongest": 3, "kinetic_energy_and_motion": "H 78%, C 20%; bends C₆H₈ON₂ groups"}, {"frequency_cm-1": 1433, "symmetry": "A", "area_percent_of_strongest": 2, "kinetic_energy_and_motion": "H 74%, C 24%; bends C₆H₈ON₂ groups"}, {"frequency_cm-1": 1434, "symmetry": "B", "area_percent_of_strongest": 1, "kinetic_energy_and_motion": "H 85%; bends C₆H₈ON₂ groups"}, {"frequency_cm-1": 1486, "symmetry": "E", "area_percent_of_strongest": 2, "kinetic_energy_and_motion": "H 93%; bends C₆H₈ON₂ groups"}, {"frequency_cm-1": 1505, "symmetry": "A", "area_percent_of_strongest": 5, "kinetic_energy_and_motion": "H 92%; bends C₆H₈ON₂ groups"}, {"frequency_cm-1": 1508, "symmetry": "B", "area_percent_of_strongest": "<1", "kinetic_energy_and_motion": "H 93%; bends C₆H₈ON₂ groups"}, {"frequency_cm-1": 2326, "symmetry": "E", "area_percent_of_strongest": 50, "kinetic_energy_and_motion": "C 61%, N 39%; stretches C–N"}, {"frequency_cm-1": 2327, "symmetry": "B", "area_percent_of_strongest": 14, "kinetic_energy_and_motion": "C 61%, N 39%; stretches C–N"}, {"frequency_cm-1": 2330, "symmetry": "A", "area_percent_of_strongest": 100, "kinetic_energy_and_motion": "C 61%, N 39%; stretches C–N"}, {"frequency_cm-1": 3008, "symmetry": "E", "area_percent_of_strongest": 1, "kinetic_energy_and_motion": "H 95%; stretches C–H symmetrically"}, {"frequency_cm-1": 3013, "symmetry": "A", "area_percent_of_strongest": 63, "kinetic_energy_and_motion": "H 95%; stretches C–H symmetrically"}, {"frequency_cm-1": 3013, "symmetry": "B", "area_percent_of_strongest": 8, "kinetic_energy_and_motion": "H 95%; stretches C–H symmetrically"}, {"frequency_cm-1": 3043, "symmetry": "A", "area_percent_of_strongest": 51, "kinetic_energy_and_motion": "H 94%; stretches C–H symmetrically"}, {"frequency_cm-1": 3044, "symmetry": "E", "area_percent_of_strongest": 8, "kinetic_energy_and_motion": "H 94%; stretches C–H symmetrically"}, {"frequency_cm-1": 3045, "symmetry": "B", "area_percent_of_strongest": "<1", "kinetic_energy_and_motion": "H 94%; stretches C–H symmetrically"}, {"frequency_cm-1": 3058, "symmetry": "E", "area_percent_of_strongest": 25, "kinetic_energy_and_motion": "H 91%; stretches C–H antisymmetrically"}, {"frequency_cm-1": 3064, "symmetry": "A", "area_percent_of_strongest": 4, "kinetic_energy_and_motion": "H 90%; stretches C–H antisymmetrically"}, {"frequency_cm-1": 3064, "symmetry": "B", "area_percent_of_strongest": 1, "kinetic_energy_and_motion": "H 90%; stretches C–H antisymmetrically"}, {"frequency_cm-1": 3100, "symmetry": "E", "area_percent_of_strongest": 4, "kinetic_energy_and_motion": "H 91%; stretches C–H antisymmetrically"}, {"frequency_cm-1": 3100, "symmetry": "A", "area_percent_of_strongest": 4, "kinetic_energy_and_motion": "H 91%; stretches C–H antisymmetrically"}, {"frequency_cm-1": 3100, "symmetry": "B", "area_percent_of_strongest": 10, "kinetic_energy_and_motion": "H 91%; stretches C–H antisymmetrically"}], "optical_modes_by_where_symmetry_allows_them": {"Raman": "28A", "Raman and infrared": "29B + 30E"}, "mean_electronic_permittivity": 2.37}, "structure": {"cell": {"a": 8.59, "c": 5.483}, "sites": [["Ag", "1a", 0, 0, 0], ["B", "1c", 0.5, 0.5, 0], ["C", "4h", 0.0979, 0.4077, 0.2218], ["C", "4h", 0.156, 0.2407, 0.5767], ["C", "4h", 0.2219, 0.3311, 0.3795], ["O", "2g", 0, 0.5, 0.3713], ["N", "4h", 0.1022, 0.1702, 0.7341], ["H", "4h", 0.0283, 0.3199, 0.1266], ["H", "4h", 0.1576, 0.4794, 0.0858], ["H", "4h", 0.2985, 0.4187, 0.4598], ["H", "4h", 0.2938, 0.2546, 0.2664], ["F", "4h", 0.3936, 0.4198, 0.8524]], "relaxed_in": "r²SCAN+rVV10", "starting_structure": "a measured one from the Crystallography Open Database"}, "ground_state": {"method": "r²SCAN+rVV10", "program": "dft", "energy_above_hull_meV_per_atom": 293, "magnetic_order": "none"}, "notes_on_the_results": {"notes": ["Its lines under 50 cm⁻¹ aren't counted among the strongest, in the shares or in the efficiencies. They lie close to the laser's own line, and their areas go nearly as the inverse square of an unsure frequency. As calculated, and in percent of the strongest line above 50 cm⁻¹, the area is 82 at 40 cm⁻¹.", "In the vibration at 2330 cm⁻¹, with the largest move of an atom taken as 0.1 Å, the first-order changes of length include +0.17 Å for C–N (1.15 Å long), −0.11 to 0.00 Å for C–C (1.45 to 1.52 Å long, and changing most at 1.45) and −0.07 Å for Ag–N (2.24 Å long).", "For the three strongest lines above 50 cm⁻¹, the sites with at least 15% of the kinetic energy are: C2 (60%) and N (39%) in the A line at 2330 cm⁻¹; H1 (62%) and H2 (33%) in the A line at 3013 cm⁻¹; H4 (68%) and H3 (25%) in the A line at 3043 cm⁻¹. An element's sites are numbered in the structure's order.", "The remaining notes are on the crystal's structure and ground state.", "Its volume ends 12% smaller than in the measured structure from which it began. The calculation leaves out thermal and zero-point expansion."]}, "run_times": {"this_property": ["r²SCAN+rVV10 finite-difference Γ-point phonons with their ground state (40 atoms, 24 k-points): 3.8 min on 16 vCPUs (AMD EPYC).", "r²SCAN DFPT permittivity and Born charges with their ground state (40 atoms, 24 k-points, further k-points of its own for the field's response): 13 s on 16 vCPUs (AMD EPYC).", "r²SCAN DFPT Raman tensors and χ⁽²⁾ with their ground state (40 atoms, 12 k-points, 36-point k-mesh for the density and further k-points of its own for the field's response): 65 s on 16 vCPUs (Intel Xeon).", "Together these used 81 vCPU-minutes."]}}